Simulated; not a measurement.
{"formula": "KCe3S6", "space_group": "P2_1/m", "property": "magnetic ground state among collinear orders", "method": {"name": "r²SCAN+rVV10", "program": "dft", "known_error": "On compounds of Ce, Yb and the actinides in our tests, it told rightly whether a magnet has a net moment or is an antiferromagnet in 29 of 41, and gave moments to 30 of 43 that have no magnetic order. Its competing phases and elements may have used any of our builds. Put on one zero, their energies agreed within 0.13 meV per atom in nine of ten, but about one magnetic run in fifty ended in another state."}, "notes": ["The moments are spins alone, and a site's is that within a sphere whose radius is about 0.4 of its atom's shortest bond.", "A label such as Ce1 counts that element's sites, in the structure's order.", "The polarisation is averaged over about 0.1 eV.", "r²SCAN leaves the 4f electron of trivalent Ce at the Fermi level, which can make an insulator a metal. A partly filled 4f shell has several states in r²SCAN, and a calculation can end in one that is up to 0.1 eV per atom above the lowest.", "r²SCAN+rVV10 can give a metal moments that are too large, or that the real one lacks, and can choose the wrong order.", "The moment on Ce is the spin alone, without the orbital moment, which opposes the spin and is usually larger."], "caution": "Some of these results are doubtful; see the notes after them.", "values": {"magnetic_order": "ferrimagnetic", "kind_of_order_is_decided_in_this_method": false, "net_moment_μB_per_formula_unit": 0.03, "magnetisation_T": 0.001, "site_moments_μB": {"Ce1": -0.54, "Ce2": 0.56, "S6": 0.03}, "spin_polarisation_at_fermi_level_percent": 0, "list_of_orders": [{"order": "spins opposed in none of the Ce1–Ce1 pairs at 4.18 Å, none of the Ce1–Ce2 pairs at 4.39 Å, all of the Ce2–Ce2 pairs at 4.40 Å, all of the Ce1–Ce2 pairs at 5.34 Å and none at 7.38 Å", "energy_meV_per_magnetic_atom": -27}, {"order": "the ground state's order (spins opposed in none of the Ce1–Ce1 pairs at 4.18 Å, all of the Ce1–Ce2 pairs at 4.39 Å, none of the Ce2–Ce2 pairs at 4.40 Å, all of the Ce1–Ce2 pairs at 5.34 Å and all at 7.38 Å)", "energy_meV_per_magnetic_atom": -27}, {"order": "spins opposed in half of the Ce1–Ce1 pairs at 4.18 Å, half of the Ce1–Ce2 pairs at 4.39 Å, half of the Ce2–Ce2 pairs at 4.40 Å, all of the Ce1–Ce2 pairs at 5.34 Å and none at 7.38 Å", "energy_meV_per_magnetic_atom": -23}, {"order": "parallel spins", "energy_meV_per_magnetic_atom": 0}]}, "structure": {"cell": {"a": 11.352, "b": 4.205, "c": 11.412, "beta": 107.18}, "sites": [["K", "2e", 0.0835, 0.25, 0.1919], ["Ce", "2e", 0.1611, 0.25, 0.5842], ["Ce", "2e", 0.4838, 0.25, 0.3263], ["Ce", "2e", 0.6895, 0.25, 0.0165], ["S", "2e", 0.1482, 0.25, 0.928], ["S", "2e", 0.3832, 0.25, 0.5257], ["S", "2e", 0.4604, 0.25, 0.0803], ["S", "2e", 0.6827, 0.25, 0.7696], ["S", "2e", 0.7242, 0.25, 0.2735], ["S", "2e", 0.9192, 0.25, 0.5829]], "relaxed_in": "r²SCAN+rVV10", "starting_structure": "a calculated one from the Alexandria database"}, "ground_state": {"method": "r²SCAN+rVV10", "program": "dft", "energy_above_hull_meV_per_atom": 41}, "notes_on_the_results": {"notes": ["Another order lies about as low in the rougher runs, and the net moment is small, so the kind of order isn't decided.", "By their coarse meshes of k-points, the list's energies can be several meV off.", "Spins are parallel out to 4.21 Å, and opposed in all of the Ce1–Ce2 pairs at 4.39 Å and in none of the Ce2–Ce2 pairs at 4.41 Å. The pairs that S bridges at over 140° are Ce–S–Ce at 5.33 Å (143°), all opposed.", "This is the lowest state found from 23 collinear starts. The list's distances and energies, per magnetic atom, are from rougher runs with fewer k-points, on the structure relaxed from parallel spins. With the two compared states relaxed and with the full k-points, this state lies 28 meV per magnetic atom below parallel spins. The order that is lowest in the list ends 13.7 meV per magnetic atom above this one. The list leaves out further states, from −23 up. The atoms that count as magnetic here are 2/3 of the Ce.", "The minority spin has a gap of 0.31 eV, with the Fermi level within 0.05 eV of its lower edge."]}}